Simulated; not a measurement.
{"formula": "Lu2MgS4", "space_group": "Fd-3m", "property": "electric field gradients and quadrupole couplings", "method": {"name": "r²SCAN", "program": "dft", "known_error": "In our tests on 74 crystals, 83 quadrupole couplings of various elements lay typically 10% from the measured ones, and within 25% four times in five, though small ones can be far off."}, "notes": ["The gradients are for atoms at rest. Vzz is the tensor's principal value of largest size. A coupling is the size of eQVzz/h, for the isotope's tabulated quadrupole moment Q (Stone, IAEA, INDC(NDS)-0833, 2021).", "Spin–orbit coupling is left out, which can move the gradients at and beside Lu. In our tests it moved some heavy elements' by next to nothing, and Bi's in Bi₂Se₃ by over half.", "The remaining notes are on the crystal's structure and ground state.", "The gap in r²SCAN is typically 20 to 30% too narrow, by our tests."], "caution": "The crystal's structure or ground state is in some doubt; see the notes after the results.", "structure": {"origin_choice": 2, "cell": {"a": 10.95}, "sites": [["Lu", "16c", 0, 0, 0], ["Mg", "8b", 0.375, 0.375, 0.375], ["S", "32e", 0.2443, 0.2443, 0.2443]], "relaxed_in": "r²SCAN", "starting_structure": "a measured one from the Crystallography Open Database"}, "values": {"sites": {"Lu": {"Vzz_1e21_V_per_m2": 0.64, "asymmetry": 0.0, "isotope": "175Lu", "quadrupole_coupling_size_MHz": 53.7, "highest_NQR_line_MHz": 11.5}, "Mg": {"Vzz_1e21_V_per_m2": 0.0}, "S": {"Vzz_1e21_V_per_m2": 2.67, "asymmetry": 0.0, "Vzz_axis": "along ⟨111⟩ (towards a neighbouring Mg)", "isotope": "33S", "quadrupole_coupling_size_MHz": 4.48, "highest_NQR_line_MHz": 2.24}}}, "ground_state": {"method": "r²SCAN", "program": "dft", "energy_above_hull_meV_per_atom": 0, "magnetic_order": "none"}, "notes_on_the_results": {"notes": ["Among the atoms of S, Vzz lies along 4 different directions.", "By Löwdin's projections, S's p orbital along the axis of Vzz holds 1.65 electrons, and the two across it 1.66 each on average. These counts move charge from anions to cations, so they compare only between sites with like neighbours, and to about 0.03 electron. In our tests an imbalance of under 0.2 electron followed the gradient poorly.", "The remaining notes are on the crystal's structure and ground state.", "Learned potentials relaxed some other structures of this formula and put them higher, and DFT didn't calculate them, so one may still be lower."]}, "run_times": {"this_property": ["r²SCAN single point with electric field gradients (14 atoms, 5×5×5 k-mesh): 9 s on 4 vCPUs (AMD EPYC).", "r²SCAN single point (14 atoms, 5×5×5 k-mesh): 12 s on 4 vCPUs (AMD EPYC).", "Together these used 84 vCPU-seconds."]}}